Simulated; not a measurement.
{"formula": "Zr2Ni2GaBi", "space_group": "I-42d", "property": "spin–orbit splittings at the band edges", "method": {"name": "r²SCAN with spin–orbit coupling", "program": "dft", "known_error": "In our tests on 11 semiconductors with no atom heavier than tellurium, r²SCAN's split-off energies were typically 5% under the measured ones (in Carrier and Wei, arXiv:cond-mat/0403409), while its gaps are usually too narrow, and its spin splittings have had only one test against measurement (Sakano et al., arXiv:1205.3005)."}, "notes": ["The bands, and so the gap, were made self-consistent with spin–orbit coupling, with no atom moved.", "Coordinates of k are in the reciprocal axes of the conventional cell.", "The remaining notes are on the crystal's structure and ground state.", "In an intermetallic compound, boride, carbide or silicide of a transition metal, the gap in r²SCAN can be too wide as well as too narrow."], "structure": {"cell": {"a": 6.074, "c": 12.105}, "sites": [["Zr", "8c", 0, 0, 0.2413], ["Ni", "8d", 0.2399, 0.25, 0.125], ["Ga", "4a", 0, 0, 0], ["Bi", "4b", 0, 0, 0.5]], "relaxed_in": "r²SCAN", "starting_structure": "a calculated one from the Open Quantum Materials Database"}, "values": {"r²SCAN_gap_without_the_coupling_eV": 0.63, "r²SCAN_gap_with_the_coupling_eV": 0.62, "valence_top_at": "near k = (0.02, 0, 0.02)", "conduction_bottom_at": "near k = (0.02, 0, 0.02)", "valence_spin_splitting_meV": 0, "conduction_spin_splitting_meV": 12, "conduction_spin_splitting_coefficient_α_eV_Å": 0.29}, "ground_state": {"method": "r²SCAN", "program": "dft", "energy_above_hull_meV_per_atom": 0, "magnetic_order": "none"}, "notes_on_the_results": {"notes": ["Without the coupling, the valence edge at Γ has three levels within 6.2 meV. With it, the second pair of levels there lies 2.4 meV lower than the first, and the third 32 meV lower. The closest fit to one threefold level has a split-off energy of 30 meV. That doesn't count as a value, since unrelated levels can fit so small an energy by chance.", "Without the coupling, the conduction edge isn't a threefold level that lies clear of the other bands, so it gets no split-off energy.", "Spins at the valence edge: the band's two branches lie within 1 meV of each other. At Γ the level is fourfold, or nearly, so no one linear coefficient describes it.", "Spins at the conduction edge: the band's two branches lie 12 meV apart. The edge lies 0.024 Å⁻¹ from Γ, where time reversal makes them meet, and 2.1 meV lower than the band there. Near Γ they part by 2αk, with a linear coefficient α of 0.29 eV Å across [0 0 1] and next to nothing along it. The spins turn the opposite way to k as k goes round the point, in Dresselhaus's pattern. Their component along any one axis makes up at most 50% of their squared length, with each direction of k weighted by its splitting squared. Rashba's pattern makes up 0% of the spins' squared length, with the same weights."]}, "run_times": {"this_property": ["r²SCAN+SOC single point with band energies (12 atoms, 75 k-points, with a search for the band edges over many further k-points): 53 s on 16 vCPUs (AMD EPYC)."]}}